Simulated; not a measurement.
{"formula": "MgZnSe2", "space_group": "R3m", "property": "point defect", "of": {"defect": "Al on Mg's site"}, "method": {"name": "r²SCAN+rVV10 supercell at one k-point, searched from several starting structures in PBEsol, corrected for its size, and set against HSE06's band edges", "program": "VASP 6.6.1, with our DFT code for the band edges and the permittivity, and pydefect 0.10.1 for the correction"}, "notes": ["Charges from +1 to −1 were calculated, in a supercell of 48 atoms whose images lie 10.8 Å apart. There, at one mean-value k-point, away from Γ, VASP relaxed twelve defect structures with PBEsol, and then, with r²SCAN+rVV10, the best at each charge that the defect held. A relaxation stops, often at its first step in the second functional, once it is predicted to gain under 4 meV more in the first or 8 meV in the second, and that gain is counted. One that runs out of steps may have up to 50 meV left. The size correction (after Kumagai and Oba) uses a static permittivity of 7.7 to 8.2 by axis.", "The remaining notes are on the crystal's structure and ground state.", "The gap in r²SCAN+rVV10 is typically 20 to 30% too narrow, by our tests."], "caution": "Some of these results are doubtful; see the notes after them.", "values": {"host_band_gap_eV": 2.77, "stable_charges": [1, 0], "transition_levels": [{"charges": "+1/0", "above_valence_band_eV": 2.73, "below_conduction_band_eV": 0.04, "kind": "shallow donor"}], "formation_energy_with_fermi_level_at_valence_band_top_eV": {"+1": -1.97, "0": 0.76, "-1": 4.18}, "formation_energy_with_fermi_level_in_mid_gap_eV": -0.59, "growth_for_these_energies": {"favours_the_defect": "most", "chemical_potentials_from_elements_at_0_K_eV": {"Al": -0.1, "Mg": -1.29}, "in_equilibrium_with": ["the phases into which the crystal would decompose, in its place", "elemental Zn", "solid MgSe from the Materials Project", "solid ZnSe from the Materials Project", "solid ZnAl₂Se₄ from the Materials Project"]}}, "structure": {"cell": {"a": 4.084, "c": 20.106}, "sites": [["Mg", "3a", 0, 0, 0], ["Zn", "3a", 0, 0, 0.5001], ["Se", "3a", 0, 0, 0.1279], ["Se", "3a", 0, 0, 0.6216]], "relaxed_in": "r²SCAN+rVV10", "starting_structure": "a calculated one from the Alexandria database"}, "ground_state": {"method": "r²SCAN+rVV10", "program": "our DFT code", "energy_above_hull_meV_per_atom": 32, "magnetic_order": "none"}, "notes_on_the_results": {"notes": ["Aligned by the mean electrostatic potential, HSE06's valence-band top lies 0.33 eV below r²SCAN+rVV10's, and its conduction-band bottom 0.21 eV above r²SCAN+rVV10's, whose gap is 2.22 eV with the supercell's settings. Unless it is said below, a deep level stays put while those edges move, so its depth changes by that edge's shift.", "The level (+1/0) is shallow: no deeper state of its electron was found by a search that began in PBEsol, and a hydrogen-like model with a calculated band mass of 0.17 free-electron masses binds it by roughly 0.035 eV. No negative state was found to be stable in the gap (though the crossing (+1/−1) lies only 0.31 eV inside the conduction band).", "At a charge of +1, it has 4 Se at 2.40 to 2.44 Å, where Mg had 4 Se at 2.53 to 2.57 Å.", "At a charge of −1 it or the atoms near it can rearrange, but the best such structure that was found misses being stable by 0.65 eV where it comes nearest: it has 4 Se at 2.45 to 2.76 Å and 1 Zn at 2.53 Å, where Mg had 4 Se at 2.53 to 2.57 Å, and lies 0.7 Å off the site, and one Zn atom has moved 1.3 Å towards the defect's site.", "These energies put the crystal 32 meV per atom above its competing phases of other formulas, so it is taken as level with them, which narrows the chemical potentials' range or fixes them.", "With the Fermi level less than 1.97 eV above the valence-band top its energy is below zero, so it would form until it had pushed the Fermi level back.", "Only the nearest neighbours are listed, so longer bonds may be left out. HSE06 often makes so wide a gap too narrow, by a few tenths of an eV or, in the widest, by over 2 eV, so levels may lie further from one edge or both than is given, and one just inside the true gap may be missed. The edges' error also passes into the formation energies of charged states, and of those with a shallow or localised carrier.", "The remaining notes are on the crystal's structure and ground state.", "Another structure of this formula, one from Alexandria in space group Pna2_1, lies 8 meV per atom below the crystal."], "on_the_method": {"known_error": "Twenty donors' levels were 0.15 eV from measured ones on average, but the seven deeper than 0.1 eV were 0.4 off and the worst 1.4; formation energies were 0.5 eV off for Schottky and Frenkel pairs, nearly all in halides, and a like calculation of neutral oxygen vacancies was 0.8 eV off."}}, "run_times": {"this_property": ["Our DFT code, r²SCAN single point, 2 runs (4 atoms): 5 s (108 k-points) and 8 s (500 k-points) on 4 vCPUs (AMD EPYC).", "Our DFT code, r²SCAN single point with band energies, 2 runs (4 atoms, 108 k-points): 4 s (bands at 3 k-points) and 6 s (bands at 68 k-points) on 4 vCPUs (AMD EPYC).", "Our DFT code, HSE06 single point (4 atoms, 108 k-points): 12 s on 16 vCPUs (AMD EPYC).", "Our DFT code, r²SCAN single point with band energies (4 atoms, 196 k-points, bands at 4 k-points): 4 s on 4 vCPUs (AMD EPYC).", "Our DFT code, r²SCAN DFPT Γ-point phonons, permittivity and Born charges with their ground state (4 atoms, 196 k-points, further k-points of its own for the field's response): 30 s on 4 vCPUs (AMD EPYC).", "pydefect, finite-size charge corrections, 11 runs: 2 to 3 s each on 4 vCPUs (AMD EPYC), summing to 26 s.", "Its runs, timed or not, include those on the perfect crystal, and any on an element, but not those behind its hull of competing phases."]}}